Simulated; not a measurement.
{"formula": "CuInTiS4", "space_group": "Imma", "property": "surface energy and work function", "of": {"face": "(0 1 1)", "terminations": ["In, with Cu at 0.75 Å beneath it as cut", "Cu, with 4 S at 0.84 Å beneath it as cut"]}, "method": {"name": "r²SCAN on a slab", "program": "dft", "known_error": "In our r²SCAN tests, work functions were 0.2 eV too low on average and up to 0.7 (37 faces of 16 crystals), and five elements' mean surface energies within 21% of measurement; compounds' are untested."}, "notes": ["The surface stress is rough: in our test on one face of a metal, it went from 0.8 to 1.9 N/m with the mesh and the thickness.", "The cut breaks 6.6 In–S (2.56 to 2.68 Å) and 4.4 Cu–S (2.31 Å) bonds per nm², for the two new faces together.", "The slab's two sides differ, so its energy and stress are their means, and any pair of numbers is in the order of the terminations.", "The slab is bare and stoichiometric. A learned potential (PET-OMat) chose its cut and starting positions, from which r²SCAN relaxed it, with its middle held. A reconstruction may have been missed, and no other thickness was tried.", "The remaining notes are on the crystal's structure and ground state.", "r²SCAN puts Cu's and Ag's filled d levels too high, so such a compound's gap is typically 0.6 to 1.1 eV too narrow, and can close."], "values": {"mean_surface_energy_J_per_m2": 0.55, "work_function_eV": [5.0, 6.34], "mean_tensile_surface_stress_averaged_over_directions_N_per_m": 0.3, "outer_atoms_move_out_from_slab_middle_A": [{"In": 0.39}, {"Cu": -0.93}]}, "structure": {"cell": {"a": 7.103, "b": 7.314, "c": 10.467}, "sites": [["Cu", "4e", 0, 0.25, 0.6247], ["In", "4a", 0, 0, 0], ["Ti", "4c", 0.25, 0.25, 0.25], ["S", "8h", 0, 0.0166, 0.2562], ["S", "8i", 0.2483, 0.25, 0.4859]], "relaxed_in": "r²SCAN", "starting_structure": "a calculated one from the Alexandria database", "slab": {"atoms": 28, "thickness_A": 12.0, "surface_cell": {"a": 7.1, "b": 7.31, "gamma": 60.9}}}, "ground_state": {"method": "r²SCAN", "program": "dft", "energy_above_hull_meV_per_atom": 25, "magnetic_order": "none"}, "notes_on_the_results": {"notes": ["Another cut of this face gives 0.54 J/m²."]}, "run_times": {"this_property": ["The learned potential PET-OMat, first guess at the structure, which DFT may not use (14 atoms): 10 s on 4 vCPUs (AMD EPYC).", "The learned potential PET-OMat, screening and relaxations of candidate slabs, 3 runs (at most 112 atoms): from 2.0 min (1 face) to 4.8 min (12 faces) on 16 vCPUs, summing to 9.1 min.", "r²SCAN relaxation in a fixed cell, 6 runs (cell with vacuum): from 38 s (28 atoms, 30 k-points, 5 steps) to 6.5 min (84 atoms, 15 k-points, 9 steps) on 16 vCPUs (Intel Xeon), summing to 13 min.", "r²SCAN single point, 12 runs: from 32 s (14 atoms, 704 k-points) to 5.1 min (84 atoms, 32 k-points, cell with vacuum) on 16 vCPUs (Intel Xeon), summing to 25 min.", "r²SCAN single point with band energies, 2 runs (cell with vacuum): 3.4 min (42 atoms, 64 k-points, bands at 20 k-points) and 9.9 min (84 atoms, 32 k-points, bands at 17 k-points) on 16 vCPUs (Intel Xeon).", "Together these used 16 vCPU-hours.", "These runs were for 6 cuts of its faces together."]}}